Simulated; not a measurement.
{"formula": "Sr3ZnRu2O9", "space_group": "P-3m1", "property": "effective masses", "method": {"name": "r²SCAN without spin–orbit coupling or phonons, as the bare bands' conductivity masses, averaged over each edge's carriers at 300 K", "program": "The DFT code and BoltzTraP2 26.3.1"}, "notes": ["A carrier's mass is the harmonic mean over directions.", "The distance to the next band is the least at one k-point, among the states within 0.1 eV of the edge.", "The moments are held in their order, which a real crystal may have lost at 300 K. Another order, even of nearly the same energy, can halve or double a heavy mass.", "The remaining notes are on the crystal's structure and ground state.", "r²SCAN can choose the wrong magnetic order, or give one to a crystal that really has none."], "caution": "Some of these results are doubtful; see the notes after them.", "values": {"electron_mass_mₑ": 3.2, "electron_masses_by_direction_mₑ": {"in the ab plane": 2.4, "along c": 8.7}, "electron_density_of_states_mass_mₑ": 7.4, "effective_density_of_conduction_states_at_300_K_per_cm3": 5.1e+20, "conduction_bottom_at": "M", "distance_to_the_next_conduction_band_of_its_spin_eV": 0.14, "hole_mass_mₑ": 3.4, "hole_masses_by_direction_mₑ": {"in the ab plane": 2.9, "along c": 5.1}, "hole_density_of_states_mass_mₑ": 11, "effective_density_of_valence_states_at_300_K_per_cm3": 9.5e+20, "valence_top_at": "L", "distance_to_the_next_valence_band_of_its_spin_eV": 0.02}, "structure": {"cell": {"a": 5.571, "c": 6.833}, "sites": [["Sr", "1a", 0, 0, 0], ["Sr", "2d", "1/3", "2/3", 0.3388], ["Zn", "1b", 0, 0, 0.5], ["Ru", "2d", "1/3", "2/3", 0.8302], ["O", "3e", 0.5, 0, 0], ["O", "6i", 0.1714, 0.8286, 0.6737]], "relaxed_in": "r²SCAN", "starting_structure": "a calculated one from the Alexandria database"}, "ground_state": {"method": "r²SCAN", "program": "dft", "energy_above_hull_meV_per_atom": 8, "magnetic_order": "antiferromagnetic"}, "notes_on_the_results": {"notes": ["The gap of these bands, 1.30 eV, is well under HSE06's, 2.63, so their edges may be other states than the real ones, or have other shapes.", "The remaining notes are on the crystal's structure and ground state.", "The crystal lies 8 meV per atom above another structure of this formula, one built by analogy with a form of Sr₃CaRu₂O₉, in space group P2_1/c.", "Without a U, the gap in r²SCAN of a compound with moments on an open d shell can be several times too narrow.", "The ground state leaves out spin–orbit coupling, which is strong on Ru, and can change or remove the moments, and with them the order and any gap."], "on_the_method": {"known_error": "We have no test on magnets or on bands as narrow as its electrons' and holes', whose masses depend strongly on the functional, and whose real carriers often hop as small polarons."}}, "run_times": {"this_property": ["r²SCAN single point with band energies, 5 runs (15 atoms, 288 k-points, spin-polarised): from 13 s (bands at 38 k-points) to 2.4 min (bands at 320 k-points) on 16 vCPUs, summing to 5.6 min.", "BoltzTraP2, band interpolation and Boltzmann transport (15 atoms, 12 bands, 497 irreducible k-points): 7 s on 4 vCPUs (AMD EPYC).", "Together these used 90 vCPU-minutes."]}}